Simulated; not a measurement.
{"formula": "CaI2", "space_group": "P-3m1", "property": "a structure, formation energy and energy above competing phases from up to four learned potentials", "method": {"name": "a look by learned potentials, starting from the crystal as relaxed in r²SCAN+rVV10", "program": "UPET 0.3.1; MACE 0.3.16; ASE 3.30", "run_in": "the learned potential PET-MAD", "as_run": ["Learned potentials relaxed the crystal again, with its symmetry kept, so the structure and all values here come from their relaxations and not from DFT's. They give no moments and no gap. This is PET-MAD's structure."], "in_general": "Up to four learned potentials, and not DFT, relax the crystal, its elements and its likeliest competing phases: PET-MAD 1.6 and PET-OMATPES, which learned r²SCAN, and PET-OMat and MACE-MPA-0, which learned PBE. The first that suits it gives the values. None has dispersion or tells magnetic orders apart. For nine in ten dense, nonmagnetic crystals, volume was within 1% of r²SCAN's, and energy above competing phases within 25 meV per atom. ASE relaxes each structure, and our own scripts compare their energies. A gas is taken as a solid, with a fixed correction to r²SCAN's gas in the potentials that learned that functional.", "caveats": ["This crystal's bonds form no network in three dimensions. If its parts are held together only weakly, the volume can be far off, since the energy then changes little with the gaps between them and no potential has dispersion."]}, "notes": ["potential | learned from | space group | volume (Å³ per atom) | formation energy (eV per atom) | height above the lowest mixture (meV per atom) | height above the formula's lowest other listed structure (meV per atom)", "This crystal's bonds form no network in three dimensions. If its parts are held together only weakly, the volume can be far off, since the energy then changes little with the gaps between them and no potential has dispersion.", "Fixed settings of the potentials' relaxations of a crystal and its competing phases, unless a run says otherwise: BFGS moves the atoms and the cell together, in steps of up to 0.15 Å, until the forces are under 0.003 eV/Å or ten energies in a row lie within 0.04 meV per atom. It stops after 300 steps, or fewer in a cell of over 20 atoms, and has then settled only if its energy moved by under 2 meV per atom in the last fifth of those steps."], "values": {"volume_in_a_learned_potential_at_its_own_relaxed_structure_in_Å³_per_atom": 42.41, "formation_energy_in_a_learned_potential_at_its_own_relaxed_structures_in_eV_per_atom": -1.867, "energy_above_competing_phases_in_a_learned_potential_at_its_own_relaxed_structures_in_meV_per_atom": -768}, "structure": {"cell": {"a": 4.468, "c": 6.973}, "sites": [["Ca", "1a", 0, 0, 0], ["I", "2d", "1/3", "2/3", 0.2541]], "relaxed_in": "r²SCAN+rVV10", "starting_structure": "a calculated one from the Materials Project"}, "notes_on_the_results": {"notes": ["Learned potentials relaxed the crystal again, with its symmetry kept, so the structure and all values here come from their relaxations and not from DFT's. They give no moments and no gap. This is PET-MAD's structure.", "Relaxed CaI₂: space group P-3m1, 3 atoms in the primitive cell, 42.41 Å³ per atom, 3.84 g/cm³", "{\"group\": \"P-3m1\", \"cell\": {\"a\": 4.504, \"c\": 7.242}, \"sites\": [[\"Ca\", \"1a\", 0, 0, 0], [\"I\", \"2d\", \"1/3\", \"2/3\", 0.2443]]}", "Neighbours: Ca has 6 I at 3.15 Å [CaI₆ octahedron]. I has 3 Ca at 3.15 Å.", "The strongest bonds, judged by their lengths, form layers, and the shortest contact between those is I–I at 4.52 Å.", "PET-MAD | r²SCAN | P-3m1 | 42.41 | −1.867 | −768 | −30", "MACE-MPA-0 | PBE | P-3m1 | 45.47 | −1.646 | −681 | −42", "Each potential's energies are on its own scale. It relaxed the elements too, and the listed phases that were likeliest to compete: 2 compounds of other formulas and 2 other structures of this formula. In PET-MAD the energy above these competing phases is −768 meV per atom, which is the height above the mixture.", "PET-OMATPES and PET-OMat gave no structure, since the crystal's parts lie further apart than they can feel. Given the above, the following numbers count as no result, and can be far off. PET-OMATPES, which ended with a gap too wide for it to feel across, gave a volume of 42.46 Å³ per atom, a formation energy of −1.878 eV per atom, a height of −736 meV per atom above the lowest mixture and a height of −36 meV per atom above the formula's lowest other listed structure. PET-OMat, which ended with a gap too wide for it to feel across, gave a volume of 45.97 Å³ per atom, a formation energy of −1.640 eV per atom, a height of −668 meV per atom above the lowest mixture and a height of −44 meV per atom above the formula's lowest other listed structure.", "In each potential, the lowest mixture is 56% CaI₄ (from OQMD, space group P-1) and 44% CaI (from the Materials Project, space group P-6m2), by atoms. In PET-MAD, the formula's lowest other listed structure is CaI₂ (structure by analogy, space group Pbcn). In MACE-MPA-0, PET-OMATPES and PET-OMat, it is CaI₂ (structure by analogy, space group Pnnm).", "Relaxing the crystal took 12 steps in PET-MAD and 13 steps in MACE-MPA-0."]}, "run_times": {"this_calculation": ["The learned potentials MACE-MPA-0, PET-MAD, PET-OMat and PET-OMATPES, relaxation in each, 9 runs: from 15 s (3 atoms) to 37 s (1 atom) on 4 vCPUs, summing to 4.3 min."]}}